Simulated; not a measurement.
{"material": "amorphous Si₆₄B₃₆ at 2.189 g/cm³", "family": "covalent amorphous films", "design": {"base": "B", "second": "Si", "second_percent": 64, "third": null, "third_percent": 0, "fourth": null, "fourth_percent": 0, "packing": 93}, "nominal_atomic_percent": {"B": 36.0, "Si": 64.0}, "method": "One cell of this glass, which learned potentials quenched from the melt and DFT then relaxed. One cell's values scatter about the glass's. Springs hindered gas molecules from forming while it was hot, and where there is Si they also hinder any O from bonding to C or H. The density is an input. So fast a quench leaves far more dangling bonds than a real film has, and the composition may really crystallise or unmix. VASP then calculated the cells in r²SCAN+rVV10 at one k-point, without spin. A cell counts as relaxed if no force is over 0.15 eV/Å. A learned potential proposes how the ions follow a strain or a field, and directions in which it slides are pinned. That can leave one cell's modulus a fifth too high. The moduli are Voigt's averages, an upper bound. Neighbours are counted within 0.4 Å of the sum of their covalent radii but not across four-membered rings, and their means are over the atoms other than hydrogen. The mean bond length averages each kind of bond's median, and leaves out bonds to hydrogen. The formation energy is from the elements' crystals and molecules, whose runs had their own cutoff and k-meshes, with no correction. The electrons' responses are plain r²SCAN's. The spectrum is of independent electrons on a finer mesh, with the empty bands raised by HSE06's shift. The index is at 633 nm, from ε∞ in a finite field, with that spectrum's dispersion. A defect's absorption can pull a cell's index below √ε∞.", "check_against_measurements": {"summary": "Against measurements on deposited films, at their measured densities, this method's mean error, and its root-mean-square error in a change, were: Young's modulus 15% high and 31% (9 cases, and 4 with no value); index 31% high and 76% (10 cases, and 7 with no value); dielectric constant κ 4% low and 23% (13 cases, and 1 with no value). Over amorphous materials of all sorts, they were 1% high and 2% for 50 bond lengths, and 1% high and 13% for 53 coordination numbers. The index did no better than predicting no change. No formation energy or thermal conductivity was compared.", "properties": {"Young's modulus": {"bar": "missed, with an error in a change of 31%, against a bar of 22% and 143% for predicting no change", "least_change_taken_as_resolved": "37%"}, "dielectric constant κ": {"bar": "missed, with an error in a change of 23%, against a bar of 15% and 40% for predicting no change", "least_change_taken_as_resolved": "27%"}, "mean bond length": {"bar": "missed, with an error in a change of 2.7% among films, against a bar of 2% and 22% for predicting no change", "least_change_taken_as_resolved": "4%"}, "mean coordination number": {"bar": "missed, with an error in a change of 13% (15% among films), against a bar of 10% and 69% for predicting no change", "least_change_taken_as_resolved": "17%"}}, "failed": {"refractive index": "an error in a change of 76%, against a bar of 3.5% and 18% for predicting no change"}}, "atoms_in_the_cell": {"B": 36, "Si": 64}, "density_g_per_cm3": 2.189, "youngs_modulus_gpa": 136.837, "mean_coordination": 4.36, "mean_bond_length_angstrom": 2.143, "formation_energy_ev_per_atom": 0.347, "pressure_gpa": -3.709, "bulk_modulus_gpa": 79.117, "shear_modulus_gpa": 56.463, "hse06_gap_between_levels_at_gamma_ev": 0.176, "failures": ["It gave no response to a field. Its gap in r²SCAN is under 0.25 eV, which is too narrow for a finite field."], "structure_from_the_learned_potential": {"cubic_cell_side_angstrom": 11.837, "positions_angstrom": {"B": [[7.828, 11.074, 2.215], [7.304, 11.679, 11.256], [6.305, 10.845, 1.108], [4.968, 11.014, 8.05], [6.954, 6.148, 2.192], [3.719, 10.234, 5.523], [1.27, 10.56, 11.097], [1.437, 8.118, 0.357], [4.994, 11.3, 2.12], [7.353, 9.501, 1.844], [3.112, 4.711, 7.522], [5.38, 6.589, 1.878], [8.3, 1.017, 2.174], [11.453, 11.514, 3.365], [6.429, 9.16, 0.32], [1.589, 9.893, 9.52], [2.746, 8.616, 9.616], [9.021, 10.187, 1.23], [2.302, 9.682, 0.511], [2.925, 9.983, 10.674], [8.169, 8.725, 0.547], [4.11, 6.273, 2.889], [3.096, 8.372, 11.418], [4.513, 9.65, 6.986], [0.633, 8.997, 4.791], [10.191, 11.764, 8.176], [8.334, 11.827, 0.85], [6.074, 10.538, 11.22], [4.664, 4.221, 7.761], [3.657, 11.194, 6.9], [0.328, 9.032, 10.74], [9.018, 11.095, 11.37], [11.443, 9.883, 3.774], [11.66, 10.593, 5.251], [0.533, 9.566, 0.5], [5.86, 4.913, 8.734]], "Si": [[9.878, 5.875, 10.91], [4.552, 11.012, 10.092], [1.921, 11.385, 7.988], [0.844, 6.492, 1.428], [5.368, 2.612, 6.651], [4.208, 1.528, 10.419], [11.631, 4.725, 0.191], [1.737, 4.716, 10.684], [9.149, 2.275, 9.642], [10.328, 0.295, 10.153], [10.777, 1.603, 6.957], [10.659, 7.979, 7.561], [6.536, 9.89, 7.269], [10.608, 8.143, 3.954], [1.192, 3.829, 3.97], [7.514, 4.505, 3.347], [2.745, 6.493, 6.633], [8.242, 10.243, 5.704], [1.669, 3.725, 8.517], [9.945, 4.695, 3.527], [6.202, 0.795, 7.944], [10.515, 6.604, 2.306], [2.074, 1.534, 9.306], [10.933, 10.082, 1.837], [9.527, 4.458, 9.004], [3.876, 8.003, 8.115], [2.507, 5.133, 2.478], [10.335, 10.275, 6.842], [7.65, 4.925, 7.646], [8.556, 6.794, 0.949], [8.459, 8.06, 4.965], [5.061, 2.835, 0.467], [1.611, 7.128, 10.374], [0.696, 0.337, 6.102], [3.113, 10.503, 2.167], [11.387, 3.189, 2.257], [11.503, 5.025, 5.386], [2.621, 9.241, 4.153], [8.524, 7.072, 7.128], [8.549, 0.963, 7.735], [1.509, 0.33, 2.814], [4.078, 0.978, 5.497], [7.255, 8.262, 8.733], [0.461, 7.286, 5.995], [7.03, 1.471, 10.069], [4.989, 7.643, 0.078], [11.085, 7.654, 9.853], [7.818, 9.607, 10.573], [6.713, 2.389, 2.35], [2.852, 3.623, 0.693], [5.519, 6.825, 9.534], [1.224, 1.877, 1.065], [2.021, 1.674, 4.662], [7.327, 3.617, 5.626], [5.28, 8.978, 5.055], [11.318, 3.875, 7.511], [5.73, 3.419, 10.147], [5.459, 0.729, 3.619], [10.111, 1.263, 3.124], [6.891, 8.068, 3.206], [7.659, 0.084, 4.138], [3.836, 7.174, 4.633], [0.676, 0.658, 10.959], [8.963, 1.87, 5.29]]}}, "structure_relaxed_by_dft": {"cubic_cell_side_angstrom": 11.837, "positions_angstrom": {"B": [[7.782, 11.083, 2.216], [7.26, 11.588, 11.196], [6.326, 10.849, 1.089], [5.009, 10.938, 8.075], [6.963, 6.221, 2.254], [3.789, 10.326, 5.51], [1.239, 10.573, 11.18], [1.474, 8.078, 0.419], [5.026, 11.328, 2.111], [7.397, 9.467, 1.845], [3.114, 4.718, 7.444], [5.339, 6.514, 1.834], [8.322, 1.159, 1.944], [11.442, 11.638, 3.176], [6.417, 9.096, 0.302], [1.487, 9.881, 9.58], [2.692, 8.634, 9.624], [8.997, 10.189, 1.278], [2.292, 9.673, 0.553], [2.875, 9.982, 10.689], [8.217, 8.777, 0.477], [4.097, 6.289, 2.889], [3.09, 8.365, 11.445], [4.421, 9.635, 7.036], [0.59, 9.111, 4.899], [10.111, 0.268, 8.302], [8.25, 11.82, 0.801], [5.993, 10.474, 11.248], [4.653, 4.212, 7.684], [3.654, 11.197, 6.982], [0.218, 9.136, 10.774], [8.968, 10.881, 11.414], [11.545, 10.108, 3.86], [11.675, 10.668, 5.472], [0.512, 9.514, 0.566], [5.876, 4.846, 8.697]], "Si": [[9.871, 5.749, 10.927], [4.508, 10.991, 10.102], [1.904, 11.402, 8.051], [0.837, 6.466, 1.456], [5.385, 2.598, 6.603], [4.244, 1.518, 10.448], [11.68, 4.689, 0.198], [1.763, 4.698, 10.649], [9.235, 1.944, 9.416], [10.338, 0.152, 10.341], [10.806, 1.682, 6.938], [10.665, 8.023, 7.667], [6.438, 9.638, 7.263], [10.689, 8.307, 3.877], [1.178, 3.864, 3.992], [7.514, 4.532, 3.341], [2.699, 6.53, 6.606], [8.124, 10.25, 5.782], [1.68, 3.717, 8.485], [9.953, 4.796, 3.572], [6.17, 0.759, 7.893], [10.53, 6.672, 2.319], [2.12, 1.55, 9.334], [10.883, 10.027, 1.906], [9.561, 4.265, 8.981], [3.842, 7.958, 8.16], [2.532, 5.105, 2.477], [10.289, 10.424, 6.997], [7.698, 4.842, 7.635], [8.598, 6.83, 0.931], [8.611, 8.12, 5.016], [5.122, 2.92, 0.447], [1.607, 7.107, 10.399], [0.743, 0.435, 6.18], [3.115, 10.547, 2.169], [11.375, 3.248, 2.272], [11.517, 5.132, 5.391], [2.597, 9.38, 4.201], [8.611, 7.006, 7.15], [8.438, 0.478, 7.231], [1.524, 0.424, 2.803], [4.083, 0.95, 5.463], [7.241, 8.099, 8.733], [0.464, 7.366, 6.062], [7.047, 1.364, 9.976], [4.984, 7.569, 0.042], [11.12, 7.618, 9.929], [7.664, 9.566, 10.503], [6.72, 2.447, 2.279], [2.907, 3.647, 0.651], [5.473, 6.732, 9.518], [1.249, 1.946, 1.057], [2.021, 1.694, 4.682], [7.368, 3.58, 5.597], [5.334, 8.953, 5.072], [11.353, 3.932, 7.474], [5.822, 3.371, 10.136], [5.517, 0.772, 3.606], [10.067, 1.338, 2.993], [7.021, 8.073, 3.272], [7.667, 0.02, 4.13], [3.764, 7.268, 4.595], [0.686, 0.685, 11.005], [8.993, 1.832, 5.204]]}}, "run_times": ["melt and quenches on learned NEPs in LAMMPS, and an anneal on PET-MAD-S 1.6, 6 runs (100 atoms): 2,131 to 3,939 s each on 4 vCPUs (AMD EPYC, Intel Xeon).", "r²SCAN+rVV10 relaxation in VASP, 6 runs (100 atoms): 269 to 835 s each on 16 vCPUs (AMD EPYC, Intel Xeon).", "r²SCAN response to a field in VASP (100 atoms): 1,363 s on 16 vCPUs (AMD EPYC).", "r²SCAN+rVV10 force constants in VASP (100 atoms): 461 s on 16 vCPUs (AMD EPYC).", "r²SCAN+rVV10 elastic constants in VASP, 6 runs (100 atoms): 443 to 701 s each on 16 vCPUs (AMD EPYC, Intel Xeon).", "HSE06 levels in VASP, 4 runs (100 atoms): 67 to 108 s each on 16 vCPUs (AMD EPYC).", "r²SCAN optical spectrum in VASP, 4 runs (100 atoms): 266 to 548 s each on 16 vCPUs (AMD EPYC, Intel Xeon).", "r²SCAN response to a field in VASP, with no result, 3 runs: 38 to 2,167 s each on 16 vCPUs (Intel Xeon)."]}